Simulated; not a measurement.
{"formula": "GdNiGeSi", "space_group": "Cmcm", "property": "orbital make-up of the electronic states", "method": {"name": "r²SCAN, with Löwdin's projections of the states", "program": "our DFT code", "known_error": "In our tests on 61 crystals, our DFT code and VASP agreed within 0.05 eV on a centre and 1 point on a share nine times in ten, but another choice of orbitals often changes a share by 10 to 60% of itself, and typically moves a centre by 0.1 eV, or by 0.3 for an early metal's d and 0.7 for a metal's p."}, "notes": ["Our DFT code projects the states on free atoms' orbitals, made orthogonal by Löwdin's method, and our own script averages over energy, so counts and shares are approximate.", "A shell's centre is the mean energy of the middle 80% of its filled states, over all its element's atoms, and its marks are the means around their 10% and 90% points. Its count includes its share of the bonds, so a formally empty shell has one too.", "r²SCAN puts Gd's filled 4f states about 3 eV too high, and its empty ones too low.", "Energies are from the Fermi level, and states are counted down to −12 eV, or −17 for Gd 5d, Ge 4s, Ge 4p and Si 3p. A shell may have gaps between its marks, so its centre is a mean and needn't be a level. Weight in a distant band can pull a mark far out, and the centre too.", "Densities of states are of both spins, and are converged to about 5%, except beside narrow peaks and in dips. Those at the Fermi level are averaged over about 0.1 eV, so beside a steep edge they take in its tail.", "The rest of the states lies in shells that aren't named, such as most elements' outer s, or in no orbital, as between the atoms. Most metals' empty p shells aren't projected on, so their neighbours' counts and shares take in part of that weight.", "The d shell of Gd is wide enough to take in part of the neighbours' states, so its weight in the filled states and at the Fermi level can be too high.", "These states are calculated without spin–orbit coupling, which would split Gd 4f.", "The remaining notes are on the crystal's structure and ground state.", "r²SCAN can choose the wrong magnetic order in a metal."], "values": {"filled_shells": {"Gd 5d": {"electrons_per_atom": 2.3, "centre_eV": -2.99, "lower_mark_eV": -8.7, "upper_mark_eV": -0.5}, "Gd 4f": {"electrons_per_atom": 7.1, "centre_eV": -5.28, "lower_mark_eV": -5.4, "upper_mark_eV": -5.2}, "Ni 3d": {"electrons_per_atom": 8.9, "centre_eV": -2.62, "lower_mark_eV": -4.2, "upper_mark_eV": -1.3}, "Ge 4s": {"electrons_per_atom": 1.3, "centre_eV": -9.21, "lower_mark_eV": -11.4, "upper_mark_eV": -4.6}, "Ge 4p": {"electrons_per_atom": 2.9, "centre_eV": -3.37, "lower_mark_eV": -7.3, "upper_mark_eV": -1.1}, "Si 3p": {"electrons_per_atom": 2.9, "centre_eV": -3.95, "lower_mark_eV": -7.8, "upper_mark_eV": -1.0}}, "states_at_the_fermi_level_per_eV_per_atom": 0.33, "mean_states_per_eV_per_atom_in_ranges_from_the_fermi_level": {"−1.5 to 0 eV": 0.5, "−0.3 to 0 eV": 0.35, "0 to 0.3 eV": 0.33, "0 to 1.5 eV": 0.37}, "shares_at_the_fermi_level_percent": {"Gd 5d": 32, "Ni 3d": 24, "Ge 4p": 16, "Si 3p": 14, "Gd 4f": 3, "Ge 4s": 3, "the rest": 8}, "states_at_the_fermi_level_per_eV_per_atom_of_its_element": {"Gd 5d": 0.43, "Gd 4f": 0.043, "Ni 3d": 0.31, "Ge 4s": 0.034, "Ge 4p": 0.21, "Si 3p": 0.19}}, "structure": {"cell": {"a": 4.053, "b": 16.638, "c": 4.038}, "sites": [["Gd", "4c", 0, 0.11, 0.25], ["Ni", "4c", 0, 0.3168, 0.25], ["Ge", "4c", 0, 0.4565, 0.25], ["Si", "4c", 0, 0.7497, 0.25]], "relaxed_in": "r²SCAN", "starting_structure": "a calculated one from the Open Quantum Materials Database"}, "ground_state": {"method": "r²SCAN", "program": "our DFT code", "energy_above_hull_meV_per_atom": 0, "magnetic_order": "antiferromagnetic"}, "notes_on_the_results": {"notes": ["Within 1.5 eV of the Fermi level the density of states, per eV and atom and averaged over about 0.1 eV, is highest (1.04) at the upper end of that range. Within 1.5 eV of the Fermi level it is lowest (0.20) at +0.70 eV."]}, "run_times": {"this_property": ["Our DFT code, r²SCAN single point with density of states (16 atoms, 243 k-points, 1,024-point k-mesh for the density of states, spin-polarised): 69 s on 16 vCPUs (AMD EPYC)."]}}